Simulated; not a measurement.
{"formula": "CsMnInBr4", "space_group": "P2_1/m", "property": "magnetocrystalline anisotropy and orbital moments", "method": {"name": "r²SCAN with spin–orbit coupling, in the projected form, by second variation", "program": "dft", "known_error": "On insulators with first-row d³ or high-spin d⁵ ions in our tests, it missed the measured anisotropy by up to 0.35 meV per magnetic atom. On eight of those in the DFT code, second variation missed by up to 0.13 meV, which was half of that crystal's measured value, and gave the wrong sign for one with a tiny anisotropy. r²SCAN has no unique form for spins that can tilt. On 60 random magnets with small cells, in the DFT code but with older PAW data and coarser k-meshes, the spin–orbit part in its multicollinear form, which we trust less, differed from the projected form's by a median of 21%, and had the other sign for 6. In the projected form, second variation came within 10% of self-consistent runs for 56 of the 58 of those that had both."}, "notes": ["In the calculated order, spins are opposed in all of the Mn–Mn pairs at 5.92 Å and in none at 6.51 Å. The real crystal's pattern can be another.", "The anisotropy is for 0 K, and includes the dipolar energy. We haven't tested the orbital moments against measurements.", "An element's sites are numbered as they come in the structure.", "The remaining notes are on the crystal's structure and ground state.", "In our tests on five chlorides and bromides, the gap in r²SCAN with a U was up to 1.5 eV too narrow.", "r²SCAN+U+rVV10 can choose the wrong magnetic order, or give one to a crystal that really has none."], "caution": "Some of these results are doubtful; see the notes after them.", "structure": {"cell": {"a": 6.508, "b": 7.603, "c": 10.812, "beta": 115}, "sites": [["Cs", "2e", 0.1828, 0.25, 0.4146], ["Mn", "2e", 0.6861, 0.25, 0.7984], ["In", "2e", 0.3514, 0.25, 1.0055], ["Br", "2e", 0.8685, 0.25, 0.6386], ["Br", "2e", 0.9092, 0.25, 0.0535], ["Br", "4f", 0.5643, 0.0166, 0.2638]], "relaxed_in": "r²SCAN+U+rVV10 (U = 1.7 eV on Mn)", "starting_structure": "a calculated one from the Alexandria database"}, "values": {"anisotropy_constant_MJ_per_m3": 0.036, "anisotropy_energy_meV_per_magnetic_atom": 0.054, "easy_axis": "[1 0 0.31]", "hard_axis": "[−0.20 0 1]", "direction_is_clear_of_the_known_error": false, "orbital_moments_μB": {"spins along [1 0 0.31]": {"Mn": 0.016, "Br1": 0.002}, "spins along b": {"Mn": 0.014, "Br1": 0.002}}}, "ground_state": {"method": "r²SCAN+U+rVV10", "program": "dft", "energy_above_hull_meV_per_atom": 57, "magnetic_order": "antiferromagnetic"}, "notes_on_the_results": {"notes": ["Spin–orbit coupling is added to the collinear state by second variation. In r²SCAN the spin moments within atomic spheres are Mn ±4.32, Br1 ±0.04, Br2 ±0.03, Br3 ±0.04 μB. This calculation leaves out the U, so its moments and gap differ from the ground state's. Without spin–orbit coupling, and on a rough k-mesh, the gap is about 3.1 eV.", "The easiest direction comes out as [1 0 0.31]. Spins along b cost 0.054 meV per magnetic atom more, and along [−0.20 0 1], the hardest, 0.152. The barrier between the first two is K = 0.0360 MJ/m³. In our tests on insulators semilocal functionals have missed by as much as this K, so which direction is easiest is in some doubt.", "In meV per magnetic atom, the energy along b less that along [1 0 0.31] is made of +0.051 from spin–orbit coupling in second variation and +0.003 from the dipolar fields between the atoms (without a sample's shape). Half the change in each element's spin–orbit energy is Cs +0.001, Mn +0.015, In +0.000, Br +0.035. That splits what two elements cause together equally between them, and would add up to the first part if second order were exact.", "Orbital moments are means over a site's atoms, projected on orthogonalised (Löwdin) atomic orbitals, in second variation, and positive where parallel to the atom's spin.", "The dipolar part is summed over the spin density of the run without spin–orbit coupling. It leaves out each atom's field on itself, taking an atom to be all the points that lie nearest to it. With touching spheres as the atoms, it would be +0.004 meV per magnetic atom, in place of +0.003.", "In its projected form, r²SCAN sees the spin density only along the direction that is being tested, so a tilt of the spins away from that direction has no exchange field.", "The finest k-mesh has 192 points, with a smearing of 0.05 eV. The directions are compared by their free energies at that smearing. The PAW data and the cutoff, of 528 eV, are the defaults of the DFT code.", "The remaining notes are on the crystal's structure and ground state.", "The crystal's relaxation moved far from the starting structure."]}, "run_times": {"this_property": ["r²SCAN single point (14 atoms, 24 k-points, spin-polarised): 34 s on 4 vCPUs (Intel Xeon).", "NumPy and SciPy, dipolar sum over the spin density: 24 s on 4 vCPUs (Intel Xeon).", "r²SCAN single point with force-theorem magnetic anisotropy, continued from the converged state, 2 runs (14 atoms, 24 k-points, spin-polarised): 86 s and 4.9 min (192-point k-mesh for the non-self-consistent bands) on 4 vCPUs (Intel Xeon).", "Together these used 29 vCPU-minutes."]}}